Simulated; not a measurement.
{"subject": "A step of wet etching: the Ge–O bond of Ge(OH)F₂–OSiH₃, attacked in water by HCl, with 3 further water molecules", "context": "The cluster is a free molecule that stands for one site of SiGe's oxide, with no lattice to hold it. The etchant is met in hydrochloric acid and the SC-2 clean. Clusters and etchants are crossed systematically, so this needn't be a workable etch, and one step's rate isn't a film's etch rate.", "cluster_smiles": "[OH][Ge:1]([F])([F])[O:2][SiH3]", "etchant_smiles": "[ClH:3]", "numbered_atoms": "1 is the centre, 2 leaves it, and 3 or an atom like it attacks. Protons on N, O, S and halogens are free to move, so the names are of the starting forms.", "total_charge": 0, "method": {"search": "A learned potential (OrbMol-v2), with a correction for the solvent that we fitted to DFT, searched at random for the complexes, intermediates and saddles, with protons passing directly or by way of the other molecules. It kept only paths on which the named etchant breaks the named bond, though a water may bind the centre too, and which leave the cluster's other bonds whole. So an attack by another of the molecules, on another bond or on a capping group may be faster. Most of that search ran on a quicker network that we taught to copy the potential, which then refined the lowest. All structures are closed shells, so no path by way of radicals, or of the solid's own electrons and holes, was searched.", "structures_and_vibrations": "B3LYP-D4 in PySCF, in a C-PCM continuum of water with SMD's radii (but at least 2 Å for metals), then converged the lowest candidates, followed each saddle downhill to both its ends by relaxations in short steps, and gave the vibrations, by differences of its forces. Its basis is def2-SVP on H to F, and def2-TZVP on heavier atoms without the main groups' f functions, with diffuse functions on N, chalcogens and halogens. Every structure, vibration and energy here is from DFT or beyond. ", "energies": "Final energies are single points by PySCF, in the def2-TZVPD basis with density fitting, in SMD's continuum of water at 25 °C, with SMD18's radii for Br and I and at least 2 Å for each metal. Elements past Kr have def2's scalar-relativistic core potentials, and there is no other relativity, no spin–orbit coupling and no counterpoise correction. The second continuum is C-PCM, with 1.2 times the van der Waals radii (1.32 Å for H, and at least 2.4 Å for metals) and no surface tensions. The values in a vacuum are on the same structures. There most ions with two or more negative charges don't bind their last electrons, which only the basis holds in. CCSD(T) is a composite estimate of its basis limit in a vacuum, with ωB97M-V's solvation energy added: Hartree–Fock in quadruple zeta, MP2's correlation extrapolated from triple and quadruple zeta (both by PySCF), and Psi4's DLPNO-CCSD(T) less its local MP2 in triple zeta, with its normal cut-offs, but for a tight one on pairs and looser ones on triples. The bases are jun-cc-pV(n+d)Z for H, B to F and Al to Cl, cc-pwCVnZ for the d block, and aug-cc-pwCVnZ less its highest diffuse shell for the heavier p block, with core potentials from Cu on. The d block's outer cores and the heavier p block's d shells are correlated, and other cores are frozen. On 14 small reactions of ours, the local approximation was 0.014 eV (0.6% of their mean size) from canonical CCSD(T) on average, and at most 0.04 eV (3%), and bound every complex a little too weakly.", "charges_and_bond_orders": "Charges, Wiberg's bond orders (both in intrinsic atomic orbitals) and frontier levels are ωB97M-V's in SMD. Atoms are numbered by their lines in that point's own structure, and angles are in degrees.", "free_energies": "A free energy adds to each method's energy the zero-point and thermal terms of a rigid rotor and harmonic oscillator, with Grimme's free-rotor entropy for soft modes, at 1 mol/L. Each state is the lowest arrangement that was found for it, with no symmetry number or entropy of conformers, so values are for one bond. Changes of conformer and of hydrogen bonds, the moves of protons away from an intermediate's centre or within the reactants' and products' complexes, and a metal's uptake of water are all taken to be fast.", "barriers_and_rates": "The barrier is the largest rise in free energy along the path, from the separate reactants, their complex, or any intermediate that is reached before that rise's top. B3LYP-D4, with estimated thermal terms, judges which minima off the path are so reached. But where such a minimum seemed deep enough to raise the barrier, and its way in lay within about 30 kJ/mol of that top, ωB97M-V at 25 °C settles it for all methods. Every method's barrier is along the path that is lowest by ωB97M-V, which needn't be its own lowest. Rates are Eyring's, with no tunnelling or recrossing. The continuum is that of pure water at 25 °C at every temperature, which is a rough stand-in for a hot or concentrated bath, and its own entropy is counted in the energy. Bringing molecules together costs a gas's entropy here, so a barrier from the separate reactants probably grows too fast with temperature, by roughly 15 kJ/mol in 100 K, and these rates give no reliable activation energy."}, "known_errors": "These calculations missed their check against measurements, in every method. On 31 measured rates of molecules in water, ωB97M-V's barriers are 13 kJ/mol (17%) off on average, which is over a hundredfold in rate. It orders 49 of 53 clearly different pairs of molecules' rates rightly, but its differences are about as far off as the measured ones are large. Against 19 etch rates of Si, Ge and their compounds, each taken as one site's barrier, it's 27 kJ/mol (30%) off, and orders only 16 of 21 clear pairs rightly, so it doesn't predict selectivities. Its 22 activation energies are 30 kJ/mol (51%) too low on average. No molecule tested an oxidation, fluoride's attack on Si, or any bond of Si or Ge but Si–O, and nothing tested HfO₂, ZrO₂, a low-k film or any III–V compound but AlN. In our own tests, three new searches in place of the one, with an earlier and less thorough way of following them up, moved 102 barriers by 4 kJ/mol (6%) on average, 13 of them by over 10, and by at most 26. Converging and vibrating the structures again in a triple-zeta basis on every atom moved 21 smaller cases' barriers by 1.2 kJ/mol (1.4%) on average, and by at most 4. The forces leave out the grid's response. Adding it, on a finer grid, moved 34 structures' free energies by 0.3 kJ/mol on average (0.4% of a typical barrier), and by at most 3.", "separate_reactants": {"about": "The zero of every level is the cluster alone at 1 mol/L, and the etchant together with its waters at 1 mol/L, each in the continuum. That leaves out the coming together of Cl⁻ and H₃O⁺ from a dilute bath, whose free energy is +22 kJ/mol by ωB97M-V at 1 mol/L, from three waters round each.", "cluster": {"centre": "Ge2", "centre's_charge": 1.94, "centre's_neighbours": [{"atoms": "Ge2–O5", "group": "O(Si), which leaves", "length_ang": 1.727, "bond_order": 0.81, "charge": -0.97, "hydrogen_bonds_accepted": 0}, {"atoms": "Ge2–O1", "group": "OH", "length_ang": 1.746, "bond_order": 0.84, "charge": -0.84, "hydrogen_bonds_accepted": 0, "angle_from_the_leaving_atom": 112}, {"atoms": "Ge2–F3", "group": "F", "length_ang": 1.743, "bond_order": 0.65, "charge": -0.56, "hydrogen_bonds_accepted": 0, "angle_from_the_leaving_atom": 109}, {"atoms": "Ge2–F4", "group": "F", "length_ang": 1.744, "bond_order": 0.65, "charge": -0.56, "hydrogen_bonds_accepted": 0, "angle_from_the_leaving_atom": 109}], "highest_filled_eV": -11.454, "lowest_empty_eV": 0.32}, "etchant_with_its_waters": {"molecules": "Cl⁻ + H₃O⁺ + 2 H₂O", "highest_filled_eV": -9.665}}, "mechanism": "associative: the centre takes a new group, and the bond breaks afterwards", "lowest_path_found": [{"point": "the reactants' complex", "molecules": "GeSiH₄O₂F₂ + Cl⁻ + H₃O⁺ + 2 H₂O", "free_energy_at_25_C_kJ_per_mol": {"ωB97M-V": 22.5, "PBE0-D3(BJ)": 18.4, "r²SCAN-D4": 18.4, "LC-ωPBE-D3(BJ)": 23.4, "ωB97M-V in C-PCM": 29.5}, "energy_without_thermal_terms_by_ωB97M-V_kJ_per_mol": -37.2, "centre": "Ge2", "centre's_charge": 1.93, "centre's_neighbours": [{"atoms": "Ge2–O5", "group": "O(Si), which leaves", "length_ang": 1.756, "bond_order": 0.75, "charge": -0.95, "hydrogen_bonds_accepted": 1}, {"atoms": "Ge2–O1", "group": "OH", "length_ang": 1.73, "bond_order": 0.89, "charge": -0.85, "hydrogen_bonds_accepted": 0, "angle_from_the_leaving_atom": 116}, {"atoms": "Ge2–F3", "group": "F", "length_ang": 1.743, "bond_order": 0.66, "charge": -0.55, "hydrogen_bonds_accepted": 0, "angle_from_the_leaving_atom": 107}, {"atoms": "Ge2–F4", "group": "F", "length_ang": 1.743, "bond_order": 0.66, "charge": -0.55, "hydrogen_bonds_accepted": 0, "angle_from_the_leaving_atom": 106}]}, {"point": "saddle 1", "what": "Between the two ends of its descents, Ge2–Cl7 forms.", "unstable_mode_per_cm": "30i", "that_mode_mostly_changes": ["Ge2–Cl7"], "free_energy_at_25_C_kJ_per_mol": {"ωB97M-V": 24.9, "PBE0-D3(BJ)": 22.6, "r²SCAN-D4": 21.9, "LC-ωPBE-D3(BJ)": 26.6, "ωB97M-V in C-PCM": 30.0}, "energy_without_thermal_terms_by_ωB97M-V_kJ_per_mol": -34.6, "centre": "Ge2", "centre's_charge": 1.91, "centre's_neighbours": [{"atoms": "Ge2–O5", "group": "O(Si), which leaves", "length_ang": 1.75, "bond_order": 0.76, "charge": -0.95, "hydrogen_bonds_accepted": 1}, {"atoms": "Ge2–O1", "group": "OH", "length_ang": 1.744, "bond_order": 0.84, "charge": -0.83, "hydrogen_bonds_accepted": 1, "angle_from_the_leaving_atom": 117}, {"atoms": "Ge2–F3", "group": "F", "length_ang": 1.74, "bond_order": 0.66, "charge": -0.55, "hydrogen_bonds_accepted": 0, "angle_from_the_leaving_atom": 108}, {"atoms": "Ge2–F4", "group": "F", "length_ang": 1.744, "bond_order": 0.65, "charge": -0.55, "hydrogen_bonds_accepted": 0, "angle_from_the_leaving_atom": 108}, {"atoms": "Ge2–Cl7", "group": "Cl", "length_ang": 3.522, "bond_order": 0.04, "charge": -0.76, "hydrogen_bonds_accepted": 2, "angle_from_the_leaving_atom": 81}]}, {"point": "intermediate 1", "what": "an adduct", "molecules": "GeSiH₄O₂ClF₂⁻ + H₃O⁺ + 2 H₂O", "free_energy_at_25_C_kJ_per_mol": {"ωB97M-V": -10.5, "PBE0-D3(BJ)": -6.6, "r²SCAN-D4": -13.9, "LC-ωPBE-D3(BJ)": -6.5, "ωB97M-V in C-PCM": -4.7}, "energy_without_thermal_terms_by_ωB97M-V_kJ_per_mol": -78.3, "centre": "Ge2", "centre's_charge": 1.66, "centre's_neighbours": [{"atoms": "Ge2–O5", "group": "O(Si), which leaves", "length_ang": 1.798, "bond_order": 0.68, "charge": -0.96, "hydrogen_bonds_accepted": 1}, {"atoms": "Ge2–O1", "group": "OH", "length_ang": 1.808, "bond_order": 0.7, "charge": -0.81, "hydrogen_bonds_accepted": 1, "angle_from_the_leaving_atom": 119}, {"atoms": "Ge2–F3", "group": "F", "length_ang": 1.848, "bond_order": 0.49, "charge": -0.62, "hydrogen_bonds_accepted": 0, "angle_from_the_leaving_atom": 91}, {"atoms": "Ge2–F4", "group": "F", "length_ang": 1.845, "bond_order": 0.49, "charge": -0.6, "hydrogen_bonds_accepted": 1, "angle_from_the_leaving_atom": 90}, {"atoms": "Ge2–Cl7", "group": "Cl", "length_ang": 2.192, "bond_order": 0.82, "charge": -0.36, "hydrogen_bonds_accepted": 0, "angle_from_the_leaving_atom": 119}]}, {"point": "saddle 2", "what": "Between the two ends of its descents, Ge2–O8 forms and H20 moves from O10 to O1.", "unstable_mode_per_cm": "42i", "that_mode_mostly_changes": ["Ge2–O8"], "free_energy_at_25_C_kJ_per_mol": {"ωB97M-V": 9.1, "PBE0-D3(BJ)": 14.4, "r²SCAN-D4": 5.4, "LC-ωPBE-D3(BJ)": 10.8, "ωB97M-V in C-PCM": 10.3}, "energy_without_thermal_terms_by_ωB97M-V_kJ_per_mol": -47.1, "centre": "Ge2", "centre's_charge": 1.66, "centre's_neighbours": [{"atoms": "Ge2–O5", "group": "O(Si), which leaves", "length_ang": 1.793, "bond_order": 0.7, "charge": -0.98, "hydrogen_bonds_accepted": 0}, {"atoms": "Ge2–O1", "group": "OH", "length_ang": 1.866, "bond_order": 0.59, "charge": -0.81, "hydrogen_bonds_accepted": 1, "angle_from_the_leaving_atom": 88}, {"atoms": "Ge2–F3", "group": "F", "length_ang": 1.801, "bond_order": 0.57, "charge": -0.59, "hydrogen_bonds_accepted": 0, "angle_from_the_leaving_atom": 139}, {"atoms": "Ge2–F4", "group": "F", "length_ang": 1.838, "bond_order": 0.51, "charge": -0.61, "hydrogen_bonds_accepted": 0, "angle_from_the_leaving_atom": 90}, {"atoms": "Ge2–Cl7", "group": "Cl", "length_ang": 2.193, "bond_order": 0.8, "charge": -0.38, "hydrogen_bonds_accepted": 0, "angle_from_the_leaving_atom": 113}, {"atoms": "Ge2–O8", "group": "OH₂", "length_ang": 3.4, "bond_order": 0, "charge": -0.74, "hydrogen_bonds_accepted": 1, "angle_from_the_leaving_atom": 70}], "other_changing_bonds": [{"atoms": "O1–H20", "length_ang": 1.41, "bond_order": 0.25}, {"atoms": "O10–H20", "length_ang": 1.068, "bond_order": 0.58}]}, {"point": "intermediate 2", "what": "an adduct", "molecules": "GeSiH₇O₃ClF₂ + 2 H₂O", "free_energy_at_25_C_kJ_per_mol": {"ωB97M-V": -22.5, "PBE0-D3(BJ)": -8.9, "r²SCAN-D4": -20.9, "LC-ωPBE-D3(BJ)": -15.5, "ωB97M-V in C-PCM": -22.3}, "energy_without_thermal_terms_by_ωB97M-V_kJ_per_mol": -89.2, "centre": "Ge2", "centre's_charge": 1.65, "centre's_neighbours": [{"atoms": "Ge2–O5", "group": "O(Si), which leaves", "length_ang": 1.813, "bond_order": 0.64, "charge": -1.0, "hydrogen_bonds_accepted": 0}, {"atoms": "Ge2–O1", "group": "OH₂", "length_ang": 1.991, "bond_order": 0.42, "charge": -0.68, "hydrogen_bonds_accepted": 0, "angle_from_the_leaving_atom": 87}, {"atoms": "Ge2–F3", "group": "F", "length_ang": 1.819, "bond_order": 0.53, "charge": -0.61, "hydrogen_bonds_accepted": 0, "angle_from_the_leaving_atom": 168}, {"atoms": "Ge2–F4", "group": "F", "length_ang": 1.818, "bond_order": 0.53, "charge": -0.61, "hydrogen_bonds_accepted": 0, "angle_from_the_leaving_atom": 95}, {"atoms": "Ge2–Cl7", "group": "Cl", "length_ang": 2.261, "bond_order": 0.71, "charge": -0.45, "hydrogen_bonds_accepted": 0, "angle_from_the_leaving_atom": 97}, {"atoms": "Ge2–O8", "group": "OH₂", "length_ang": 2.034, "bond_order": 0.38, "charge": -0.68, "hydrogen_bonds_accepted": 0, "angle_from_the_leaving_atom": 87}]}, {"point": "saddle 3", "what": "Between the two ends of its descents, H19 moves from O10 to O5 and H21 moves from O1 to O10.", "unstable_mode_per_cm": "517i", "that_mode_mostly_changes": ["O10–H19", "O5–H19"], "free_energy_at_25_C_kJ_per_mol": {"ωB97M-V": 2.9, "PBE0-D3(BJ)": 12.8, "r²SCAN-D4": -1.9, "LC-ωPBE-D3(BJ)": 9.0, "ωB97M-V in C-PCM": 3.9}, "energy_without_thermal_terms_by_ωB97M-V_kJ_per_mol": -59.1, "centre": "Ge2", "centre's_charge": 1.64, "centre's_neighbours": [{"atoms": "Ge2–O5", "group": "OH(Si), which leaves", "length_ang": 1.942, "bond_order": 0.46, "charge": -0.88, "hydrogen_bonds_accepted": 0}, {"atoms": "Ge2–O1", "group": "OH", "length_ang": 1.85, "bond_order": 0.64, "charge": -0.87, "hydrogen_bonds_accepted": 1, "angle_from_the_leaving_atom": 91}, {"atoms": "Ge2–F3", "group": "F", "length_ang": 1.821, "bond_order": 0.53, "charge": -0.62, "hydrogen_bonds_accepted": 0, "angle_from_the_leaving_atom": 169}, {"atoms": "Ge2–F4", "group": "F", "length_ang": 1.827, "bond_order": 0.52, "charge": -0.6, "hydrogen_bonds_accepted": 0, "angle_from_the_leaving_atom": 85}, {"atoms": "Ge2–Cl7", "group": "Cl", "length_ang": 2.273, "bond_order": 0.69, "charge": -0.46, "hydrogen_bonds_accepted": 0, "angle_from_the_leaving_atom": 95}, {"atoms": "Ge2–O8", "group": "OH₂", "length_ang": 2.035, "bond_order": 0.38, "charge": -0.67, "hydrogen_bonds_accepted": 0, "angle_from_the_leaving_atom": 85}], "other_changing_bonds": [{"atoms": "O5–H19", "length_ang": 1.192, "bond_order": 0.43}, {"atoms": "O10–H19", "length_ang": 1.225, "bond_order": 0.4}]}, {"point": "intermediate 3", "what": "an adduct", "molecules": "GeSiH₇O₃ClF₂ + 2 H₂O", "free_energy_at_25_C_kJ_per_mol": {"ωB97M-V": -7.1, "PBE0-D3(BJ)": 7.3, "r²SCAN-D4": -4.6, "LC-ωPBE-D3(BJ)": 0.4, "ωB97M-V in C-PCM": -6.7}, "energy_without_thermal_terms_by_ωB97M-V_kJ_per_mol": -71.6, "centre": "Ge2", "centre's_charge": 1.65, "centre's_neighbours": [{"atoms": "Ge2–O5", "group": "OH(Si), which leaves", "length_ang": 2.042, "bond_order": 0.36, "charge": -0.82, "hydrogen_bonds_accepted": 0}, {"atoms": "Ge2–O1", "group": "OH", "length_ang": 1.817, "bond_order": 0.69, "charge": -0.89, "hydrogen_bonds_accepted": 0, "angle_from_the_leaving_atom": 90}, {"atoms": "Ge2–F3", "group": "F", "length_ang": 1.825, "bond_order": 0.52, "charge": -0.6, "hydrogen_bonds_accepted": 0, "angle_from_the_leaving_atom": 81}, {"atoms": "Ge2–F4", "group": "F", "length_ang": 1.812, "bond_order": 0.54, "charge": -0.62, "hydrogen_bonds_accepted": 0, "angle_from_the_leaving_atom": 171}, {"atoms": "Ge2–Cl7", "group": "Cl", "length_ang": 2.272, "bond_order": 0.69, "charge": -0.45, "hydrogen_bonds_accepted": 0, "angle_from_the_leaving_atom": 90}, {"atoms": "Ge2–O8", "group": "OH₂", "length_ang": 1.994, "bond_order": 0.41, "charge": -0.68, "hydrogen_bonds_accepted": 0, "angle_from_the_leaving_atom": 87}]}, {"point": "saddle 4", "what": "Between the two ends of its descents, Ge2–O5 breaks.", "unstable_mode_per_cm": "57i", "that_mode_mostly_changes": ["Ge2–O5"], "free_energy_at_25_C_kJ_per_mol": {"ωB97M-V": 10.8, "PBE0-D3(BJ)": 24.6, "r²SCAN-D4": 13.4, "LC-ωPBE-D3(BJ)": 18.9, "ωB97M-V in C-PCM": 11.2}, "energy_without_thermal_terms_by_ωB97M-V_kJ_per_mol": -48.2, "centre": "Ge2", "centre's_charge": 1.65, "centre's_neighbours": [{"atoms": "Ge2–O5", "group": "OH(Si), which leaves", "length_ang": 2.62, "bond_order": 0.11, "charge": -0.85, "hydrogen_bonds_accepted": 1}, {"atoms": "Ge2–O1", "group": "OH₂", "length_ang": 1.951, "bond_order": 0.47, "charge": -0.69, "hydrogen_bonds_accepted": 0, "angle_from_the_leaving_atom": 86}, {"atoms": "Ge2–F3", "group": "F", "length_ang": 1.815, "bond_order": 0.54, "charge": -0.61, "hydrogen_bonds_accepted": 0, "angle_from_the_leaving_atom": 82}, {"atoms": "Ge2–F4", "group": "F", "length_ang": 1.798, "bond_order": 0.56, "charge": -0.58, "hydrogen_bonds_accepted": 0, "angle_from_the_leaving_atom": 74}, {"atoms": "Ge2–Cl7", "group": "Cl", "length_ang": 2.199, "bond_order": 0.79, "charge": -0.39, "hydrogen_bonds_accepted": 0, "angle_from_the_leaving_atom": 174}, {"atoms": "Ge2–O8", "group": "OH", "length_ang": 1.798, "bond_order": 0.73, "charge": -0.87, "hydrogen_bonds_accepted": 0, "angle_from_the_leaving_atom": 79}]}, {"point": "the products' complex", "molecules": "GeH₂O₂ClF₂⁻ + SiH₄O + H₃O⁺ + H₂O", "free_energy_at_25_C_kJ_per_mol": {"ωB97M-V": -1.7, "PBE0-D3(BJ)": -0.3, "r²SCAN-D4": -6.6, "LC-ωPBE-D3(BJ)": 2.0, "ωB97M-V in C-PCM": 4.7}, "energy_without_thermal_terms_by_ωB97M-V_kJ_per_mol": -66.1, "centre": "Ge2", "centre's_charge": 1.66, "centre's_neighbours": [{"atoms": "Ge2–O5", "group": "OH(Si), which leaves", "length_ang": 4.123, "bond_order": 0, "charge": -0.88, "hydrogen_bonds_accepted": 1}, {"atoms": "Ge2–O1", "group": "OH", "length_ang": 1.8, "bond_order": 0.72, "charge": -0.83, "hydrogen_bonds_accepted": 1}, {"atoms": "Ge2–F3", "group": "F", "length_ang": 1.858, "bond_order": 0.47, "charge": -0.6, "hydrogen_bonds_accepted": 1}, {"atoms": "Ge2–F4", "group": "F", "length_ang": 1.844, "bond_order": 0.5, "charge": -0.64, "hydrogen_bonds_accepted": 0}, {"atoms": "Ge2–Cl7", "group": "Cl", "length_ang": 2.191, "bond_order": 0.82, "charge": -0.36, "hydrogen_bonds_accepted": 0}, {"atoms": "Ge2–O8", "group": "OH", "length_ang": 1.812, "bond_order": 0.69, "charge": -0.82, "hydrogen_bonds_accepted": 1}]}], "barrier": {"at_25_C_kJ_per_mol": {"ωB97M-V": 33.3, "PBE0-D3(BJ)": 33.5, "r²SCAN-D4": 34.3, "LC-ωPBE-D3(BJ)": 34.3, "ωB97M-V in C-PCM": 33.5}, "range_over_the_methods_kJ_per_mol": 1.0, "that_range_as_percent_of_ωB97M-V's_barrier": 3, "by_ωB97M-V_it_runs": "from intermediate 2 to saddle 4", "its_parts_by_ωB97M-V_kJ_per_mol": {"energy_in_a_vacuum": -26.3, "the_continuum": 67.3, "zero_point_energy": -4.6, "thermal_enthalpy": 0.7, "minus_T_times_entropy": -3.9}, "the_same_rise_by_the_structures'_B3LYP-D4_kJ_per_mol": 34.6}, "rates": [{"celsius": 25, "barrier_by_ωB97M-V_kJ_per_mol": 33.3, "log10_of_the_rate_per_second_with_1_mol_per_L_of_etchant_with_its_parts_together": {"ωB97M-V": 7.0, "PBE0-D3(BJ)": 6.9, "r²SCAN-D4": 6.8, "LC-ωPBE-D3(BJ)": 6.8, "ωB97M-V in C-PCM": 6.9}}, {"celsius": 80, "barrier_by_ωB97M-V_kJ_per_mol": 34.8, "log10_of_the_rate_per_second_with_1_mol_per_L_of_etchant_with_its_parts_together": {"ωB97M-V": 7.7, "PBE0-D3(BJ)": 7.9, "r²SCAN-D4": 7.8, "LC-ωPBE-D3(BJ)": 7.5, "ωB97M-V in C-PCM": 7.0}}], "another_path": {"mechanism": "associative: the centre takes a new group, and the bond breaks afterwards", "points": ["the reactants' complex", "saddle 1", "intermediate 1", {"point": "saddle 5", "what": "Between the two ends of its descents, H15 moves from O8 to O5.", "unstable_mode_per_cm": "452i", "that_mode_mostly_changes": ["O8–H15", "O5–H15"], "free_energy_at_25_C_kJ_per_mol": {"ωB97M-V": 8.1, "PBE0-D3(BJ)": 11.2, "r²SCAN-D4": 4.1, "LC-ωPBE-D3(BJ)": 8.9, "ωB97M-V in C-PCM": 13.4}, "energy_without_thermal_terms_by_ωB97M-V_kJ_per_mol": -45.8, "note": "By ωB97M-V, with the thermal terms, it lies under a neighbouring minimum, and so is no barrier from that side.", "centre": "Ge2", "centre's_charge": 1.67, "centre's_neighbours": [{"atoms": "Ge2–O5", "group": "OH(Si), which leaves", "length_ang": 1.963, "bond_order": 0.45, "charge": -0.88, "hydrogen_bonds_accepted": 0}, {"atoms": "Ge2–O1", "group": "OH", "length_ang": 1.775, "bond_order": 0.78, "charge": -0.85, "hydrogen_bonds_accepted": 1, "angle_from_the_leaving_atom": 92}, {"atoms": "Ge2–F3", "group": "F", "length_ang": 1.816, "bond_order": 0.54, "charge": -0.62, "hydrogen_bonds_accepted": 0, "angle_from_the_leaving_atom": 174}, {"atoms": "Ge2–F4", "group": "F", "length_ang": 1.783, "bond_order": 0.58, "charge": -0.57, "hydrogen_bonds_accepted": 0, "angle_from_the_leaving_atom": 85}, {"atoms": "Ge2–Cl7", "group": "Cl", "length_ang": 2.186, "bond_order": 0.82, "charge": -0.36, "hydrogen_bonds_accepted": 0, "angle_from_the_leaving_atom": 90}], "other_changing_bonds": [{"atoms": "O5–H15", "length_ang": 1.174, "bond_order": 0.45}, {"atoms": "O8–H15", "length_ang": 1.244, "bond_order": 0.38}]}, {"point": "intermediate 4", "what": "an adduct", "molecules": "GeSiH₅O₂ClF₂ + 3 H₂O", "free_energy_at_25_C_kJ_per_mol": {"ωB97M-V": 10.3, "PBE0-D3(BJ)": 16.7, "r²SCAN-D4": 11.4, "LC-ωPBE-D3(BJ)": 14.3, "ωB97M-V in C-PCM": 13.4}, "energy_without_thermal_terms_by_ωB97M-V_kJ_per_mol": -50.3, "centre": "Ge2", "centre's_charge": 1.68, "centre's_neighbours": [{"atoms": "Ge2–O5", "group": "OH(Si), which leaves", "length_ang": 2.021, "bond_order": 0.39, "charge": -0.84, "hydrogen_bonds_accepted": 0}, {"atoms": "Ge2–O1", "group": "OH", "length_ang": 1.767, "bond_order": 0.79, "charge": -0.85, "hydrogen_bonds_accepted": 1, "angle_from_the_leaving_atom": 91}, {"atoms": "Ge2–F3", "group": "F", "length_ang": 1.806, "bond_order": 0.55, "charge": -0.61, "hydrogen_bonds_accepted": 0, "angle_from_the_leaving_atom": 173}, {"atoms": "Ge2–F4", "group": "F", "length_ang": 1.777, "bond_order": 0.59, "charge": -0.56, "hydrogen_bonds_accepted": 0, "angle_from_the_leaving_atom": 83}, {"atoms": "Ge2–Cl7", "group": "Cl", "length_ang": 2.176, "bond_order": 0.84, "charge": -0.34, "hydrogen_bonds_accepted": 0, "angle_from_the_leaving_atom": 89}]}, {"point": "saddle 6", "what": "Between the two ends of its descents, Ge2–O5 breaks.", "unstable_mode_per_cm": "64i", "that_mode_mostly_changes": ["Ge2–O5"], "free_energy_at_25_C_kJ_per_mol": {"ωB97M-V": 27.7, "PBE0-D3(BJ)": 33.8, "r²SCAN-D4": 30.6, "LC-ωPBE-D3(BJ)": 33.1, "ωB97M-V in C-PCM": 26.6}, "energy_without_thermal_terms_by_ωB97M-V_kJ_per_mol": -27.4, "centre": "Ge2", "centre's_charge": 1.69, "centre's_neighbours": [{"atoms": "Ge2–O5", "group": "OH(Si), which leaves", "length_ang": 2.453, "bond_order": 0.17, "charge": -0.86, "hydrogen_bonds_accepted": 1}, {"atoms": "Ge2–O1", "group": "OH", "length_ang": 1.738, "bond_order": 0.86, "charge": -0.85, "hydrogen_bonds_accepted": 0, "angle_from_the_leaving_atom": 85}, {"atoms": "Ge2–F3", "group": "F", "length_ang": 1.756, "bond_order": 0.63, "charge": -0.55, "hydrogen_bonds_accepted": 0, "angle_from_the_leaving_atom": 77}, {"atoms": "Ge2–F4", "group": "F", "length_ang": 1.779, "bond_order": 0.59, "charge": -0.59, "hydrogen_bonds_accepted": 0, "angle_from_the_leaving_atom": 171}, {"atoms": "Ge2–Cl7", "group": "Cl", "length_ang": 2.146, "bond_order": 0.89, "charge": -0.3, "hydrogen_bonds_accepted": 0, "angle_from_the_leaving_atom": 83}]}, "the products' complex"], "barrier_at_25_C_kJ_per_mol": {"ωB97M-V": 50.2, "PBE0-D3(BJ)": 42.6, "r²SCAN-D4": 51.5, "LC-ωPBE-D3(BJ)": 48.5, "ωB97M-V in C-PCM": 48.8}}, "net_reaction": {"about": "That bond's reaction with the neutral reagent, between separate molecules in the continuum with no explicit water, each at 1 mol/L but for water, which is pure. Against eight measured equilibria, ωB97M-V's net reactions are 28 kJ/mol (109%) too favourable for the four in which HF replaces a borate's OH, and 6 (47%) off on average for the rest.", "smiles": "Cl + [OH][Ge]([F])([F])[O][SiH3] >> O[SiH3] + [OH][Ge]([F])([F])[Cl]", "free_energy_at_25_C_kJ_per_mol": {"ωB97M-V": -21.9, "PBE0-D3(BJ)": -26.3, "r²SCAN-D4": -24.3, "LC-ωPBE-D3(BJ)": -18.5, "CCSD(T)": -18.8, "ωB97M-V in C-PCM": -16.1}, "energy_without_thermal_terms_by_ωB97M-V_kJ_per_mol": -21.3}, "other_saddles_or_held_points": {"about": "These are the structures' own B3LYP-D4 energies, with no thermal terms, above the reactants' complex. None is on the paths above.", "list": [{"between": ["the products' complex", "an adduct"], "is_a_saddle": true, "energy_kJ_per_mol": 17.2, "changing_bonds_ang": ["Ge–O 3.02"]}, {"between": ["the products' complex", "intermediate 1"], "is_a_saddle": true, "energy_kJ_per_mol": 26.8, "changing_bonds_ang": ["Ge–O 2.91"]}]}, "starts_in_the_search": 9203, "doubts": ["Some of these results are doubtful; see the notes after them."], "series": ["Ge–OSiH₃, with OH or F on the centre, in which what changes is the number of F groups on the centre", "Ge(OH)F₂–OSiH₃ with each etchant"], "structures_ang": {"the separate cluster": ["O -0.495 -1.999 0.074", "Ge -1.225 -0.424 0.258", "F -2.601 -0.207 -0.789", "F -1.912 -0.199 1.846", "O -0.098 0.848 -0.045", "Si 1.522 1.114 -0.334", "H -1.110 -2.737 0.234", "H 1.848 0.696 -1.716", "H 2.334 0.344 0.635", "H 1.737 2.566 -0.162"], "the reactants' complex": ["O 0.476 -2.268 0.010", "Ge 1.088 -1.188 -1.195", "F 0.020 -1.017 -2.561", "F 2.551 -1.873 -1.853", "O 1.505 0.428 -0.649", "Si 2.838 1.431 -0.890", "Cl -2.485 -2.282 0.686", "O -2.484 0.483 -0.755", "O -0.964 -0.337 2.628", "O -0.649 1.347 0.760", "H -0.514 -2.231 0.169", "H 3.087 1.565 -2.342", "H 2.459 2.724 -0.286", "H 4.015 0.845 -0.214", "H -1.515 -1.013 2.161", "H -3.336 0.936 -0.651", "H -2.612 -0.418 -0.366", "H -1.513 -0.013 3.360", "H -0.743 0.708 1.575", "H -1.419 1.070 0.114", "H 0.194 1.102 0.298"], "saddle 1": ["O -1.129 -1.941 -0.216", "Ge -0.334 -1.563 1.290", "F -1.573 -1.585 2.511", "F 0.798 -2.789 1.797", "O 0.471 -0.012 1.383", "Si 2.026 0.495 1.780", "Cl 1.399 -1.626 -1.776", "O -2.871 0.186 -0.823", "O 0.695 1.333 -2.254", "O -0.885 1.701 -0.336", "H -0.424 -1.903 -0.932", "H 2.065 0.796 3.228", "H 2.997 -0.567 1.445", "H 2.262 1.716 0.983", "H -0.444 1.223 0.409", "H -2.417 -0.679 -0.721", "H -3.173 0.218 -1.745", "H 0.990 0.390 -2.140", "H 1.500 1.869 -2.173", "H -0.224 1.595 -1.148", "H -1.728 1.140 -0.562"], "intermediate 1": ["O 0.356 1.866 0.334", "Ge -0.946 0.774 0.952", "F -0.319 0.991 2.676", "F -1.536 0.590 -0.787", "O -0.640 -0.996 1.031", "Si -0.510 -1.964 2.380", "Cl -2.915 1.532 1.549", "O -0.412 1.100 -3.209", "O 1.207 -1.607 -1.009", "O 1.627 0.816 -1.681", "H 1.242 1.296 -0.874", "H 0.798 -1.782 3.051", "H -1.611 -1.687 3.331", "H -0.613 -3.356 1.883", "H 0.898 2.193 1.071", "H -1.003 0.993 -2.432", "H -0.576 1.997 -3.540", "H 0.535 -1.482 -0.300", "H 1.954 -2.057 -0.583", "H 1.547 -0.186 -1.436", "H 0.917 0.970 -2.406"], "saddle 2": ["O 1.406 -1.344 1.133", "Ge 1.094 -1.451 -0.704", "F 2.684 -0.643 -0.959", "F 0.802 -1.152 -2.493", "O -0.612 -1.012 -0.366", "Si -1.879 -0.699 -1.377", "Cl 1.379 -3.613 -0.934", "O 0.716 1.922 -0.909", "O -0.913 1.911 1.231", "O -0.007 0.038 2.628", "H 2.350 -1.276 1.347", "H -1.665 0.539 -2.166", "H -3.064 -0.512 -0.504", "H -2.137 -1.830 -2.302", "H -0.867 2.770 1.680", "H 1.350 2.655 -0.958", "H 0.246 1.945 -1.757", "H -0.751 -0.512 2.932", "H -0.324 1.986 0.433", "H 0.599 -0.559 1.982", "H -0.404 0.835 2.063"], "intermediate 2": ["O 1.215 1.711 0.064", "Ge 0.542 0.650 -1.480", "F 0.137 2.259 -2.227", "F -0.239 -0.246 -2.856", "O 0.745 -0.816 -0.432", "Si 0.592 -2.414 -0.777", "Cl 2.598 0.610 -2.420", "O -1.324 0.832 -0.691", "O -1.781 -0.326 1.655", "O 0.544 0.940 2.407", "H 1.006 2.658 -0.001", "H 1.417 -2.814 -1.946", "H 1.060 -3.160 0.418", "H -0.821 -2.787 -1.045", "H -1.805 -1.297 1.627", "H -1.645 1.748 -0.631", "H -1.499 0.389 0.192", "H -2.606 -0.061 2.093", "H 1.193 0.318 2.773", "H -0.279 0.415 2.270", "H 0.950 1.391 1.008"], "saddle 3": ["O 0.808 1.969 0.078", "Ge 0.504 0.832 -1.349", "F -0.116 2.160 -2.431", "F 0.030 -0.394 -2.619", "O 0.805 -0.712 -0.210", "Si 0.756 -2.328 -0.654", "Cl 2.641 0.918 -2.119", "O -1.420 0.692 -0.702", "O -1.901 0.035 1.854", "O 0.792 0.168 2.026", "H 1.609 2.491 -0.083", "H 1.719 -2.595 -1.741", "H 1.154 -3.066 0.568", "H -0.611 -2.732 -1.049", "H -2.319 -0.837 1.949", "H -1.931 1.498 -0.890", "H -1.588 0.456 0.257", "H -2.487 0.654 2.320", "H 0.842 -0.393 0.938", "H -0.177 0.108 2.227", "H 0.891 1.075 1.630"], "intermediate 3": ["O -0.156 1.333 1.665", "Ge 1.321 0.433 1.110", "F 2.613 -0.474 0.195", "F 2.555 1.601 1.739", "O 0.122 -0.911 0.148", "Si 0.614 -2.229 -0.798", "Cl 1.476 -0.959 2.900", "O 1.178 1.556 -0.531", "O -2.387 -0.238 -0.002", "O -1.153 1.677 -1.609", "H -2.793 0.044 0.834", "H 1.303 -1.754 -2.014", "H 1.475 -3.110 0.011", "H -0.648 -2.914 -1.159", "H -2.986 -0.906 -0.374", "H 1.807 1.291 -1.223", "H 0.249 1.611 -0.965", "H -1.547 2.558 -1.517", "H -0.862 -0.674 0.152", "H -0.456 0.988 2.520", "H -1.725 1.076 -1.081"], "saddle 4": ["O -1.560 0.216 -0.428", "Ge -0.172 -0.676 -1.468", "F 1.365 -1.340 -2.168", "F 0.080 -1.718 -0.025", "O 1.521 0.606 0.065", "Si 2.299 -0.208 1.316", "Cl -1.581 -1.925 -2.603", "O -0.014 0.884 -2.347", "O -2.628 -1.205 1.484", "O -0.600 2.340 0.703", "H -1.969 -0.348 0.307", "H 1.267 -0.465 2.339", "H 3.357 0.679 1.858", "H 2.912 -1.465 0.836", "H -2.039 -1.951 1.683", "H 0.766 0.853 -2.925", "H 2.082 1.091 -0.563", "H 0.308 2.001 0.558", "H -3.466 -1.615 1.215", "H -1.267 1.095 -0.008", "H -0.661 3.150 0.171"], "the products' complex": ["O -1.642 1.483 0.986", "Ge -1.886 -0.251 1.405", "F -0.044 -0.393 1.610", "F -3.707 -0.116 1.151", "O 1.895 -0.919 -0.100", "Si 3.362 -0.127 -0.109", "Cl -2.165 -0.866 3.489", "O -1.772 -1.514 0.112", "O -0.515 1.693 -1.521", "O -0.111 -0.796 -1.754", "H -2.504 1.925 0.903", "H 3.162 1.342 -0.185", "H 4.130 -0.455 1.115", "H 4.069 -0.611 -1.314", "H 0.320 2.187 -1.483", "H -0.880 1.717 -0.602", "H -2.659 -1.732 -0.222", "H -0.803 -1.156 -1.098", "H 1.247 -0.729 0.624", "H -0.261 0.238 -1.740", "H 0.765 -0.920 -1.267"], "saddle 5": ["O 1.322 1.249 -0.484", "Ge -0.372 1.621 -0.863", "F 0.065 3.294 -1.420", "F -1.067 1.291 -2.472", "O -0.939 -0.210 -0.438", "Si -1.643 -1.339 -1.463", "Cl -1.723 2.405 0.666", "O -0.289 -0.876 1.794", "O 1.549 0.927 2.318", "O 2.086 -1.349 -0.399", "H 1.518 0.273 -0.478", "H -2.967 -0.863 -1.916", "H -0.760 -1.609 -2.618", "H -1.794 -2.562 -0.641", "H -0.648 -0.543 0.650", "H 0.393 -0.193 2.094", "H -1.041 -0.810 2.406", "H 1.587 1.268 1.397", "H 1.241 1.674 2.854", "H 1.942 -1.822 -1.234", "H 1.541 -1.825 0.247"], "intermediate 4": ["O 1.339 1.244 -0.497", "Ge -0.331 1.664 -0.893", "F 0.121 3.322 -1.448", "F -1.040 1.307 -2.483", "O -0.940 -0.219 -0.486", "Si -1.727 -1.322 -1.502", "Cl -1.705 2.405 0.622", "O -0.058 -1.013 1.729", "O 1.525 1.075 2.355", "O 2.039 -1.357 -0.258", "H 1.526 0.265 -0.465", "H -3.032 -0.761 -1.903", "H -0.879 -1.609 -2.676", "H -1.904 -2.535 -0.673", "H -0.623 -0.559 0.454", "H 0.465 -0.252 2.104", "H -0.719 -1.258 2.395", "H 1.575 1.347 1.414", "H 1.108 1.823 2.810", "H 1.840 -1.909 -1.030", "H 1.419 -1.657 0.431"], "saddle 6": ["O -1.783 0.718 -0.882", "Ge -0.363 0.869 -1.871", "F 0.035 -0.526 -2.861", "F -0.994 1.826 -3.232", "O 0.643 -0.679 -0.255", "Si 1.910 -1.685 -0.708", "Cl 1.318 2.100 -1.357", "O 0.908 0.814 2.146", "O -1.468 -1.863 0.739", "O -1.632 1.605 1.576", "H -1.688 1.065 0.065", "H 2.649 -2.101 0.507", "H 2.788 -0.891 -1.590", "H 1.389 -2.881 -1.407", "H -0.154 -1.143 0.163", "H 1.583 1.508 2.094", "H 0.968 0.334 1.294", "H -2.157 -1.266 0.400", "H -1.528 -1.789 1.705", "H -0.704 1.416 1.870", "H -1.720 2.570 1.603"]}, "notes_on_the_results": {"doubts": ["Another path's highest level is nearly as low, and its barrier differs by over 10 kJ/mol. Which of the two is taken is uncertain."]}, "run_times": ["search by a learned potential (OrbMol-v2) plus a model of solvation, 2 runs (11 to 21 atoms): 124 to 1,168 s each on 16 vCPUs (AMD EPYC).", "convergence of saddles, with the descents to their ends, by B3LYP-D4 in C-PCM water, in PySCF, 9 runs (21 atoms): 350 to 1,771 s each on 8 vCPUs (AMD EPYC, Intel Xeon).", "relaxation of the lowest candidates by B3LYP-D4 in C-PCM water, in PySCF, 7 runs (21 atoms): 105 to 567 s each on 8 vCPUs (AMD EPYC, Intel Xeon).", "vibrations by B3LYP-D4 in C-PCM water, in PySCF, 12 runs (21 atoms): 476 to 720 s each on 16 vCPUs (AMD EPYC, Intel Xeon).", "def2-TZVPD single points in PySCF, in four functionals in SMD water, and in ωB97M-V also in C-PCM and a vacuum, 19 runs (2 to 21 atoms): 9 to 729 s each on 4 vCPUs (AMD EPYC, Intel Xeon).", "search by a learned potential (OrbMol-v2) plus a model of solvation, 4 runs (2 to 10 atoms): 9 to 204 s each on 4 vCPUs (AMD EPYC).", "relaxation of the lowest candidates by B3LYP-D4 in C-PCM water, in PySCF, 5 runs (2 to 11 atoms): 16 to 324 s each on 4 vCPUs (AMD EPYC).", "vibrations by B3LYP-D4 in C-PCM water, in PySCF, 5 runs (2 to 11 atoms): 7 to 223 s each on 4 vCPUs (AMD EPYC)."]}